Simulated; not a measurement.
{"formula": "Y8AsP3Te4", "space_group": "R-3m", "property": "Bader charges", "method": {"name": "r²SCAN+rVV10, with Bader's analysis of the density", "program": "our DFT code", "known_error": "In our tests on over 100 crystals, our DFT code's and VASP's mean charges of an element differed by 0.01 e in the median, and by about 0.3 e at most, in perchlorates, where our DFT code's match a calculation with all the electrons."}, "notes": ["A Bader charge is not an oxidation state: in a salt it's usually smaller, and in an alloy it also counts how the atoms share the space.", "Our own script averages the atoms' charges, and gives any maximum of the density on a bond between two like atoms of a non-metal or metalloid to those atoms.", "Electrons between the atoms, as in an electride, count as an atom's unless the density has a maximum there.", "The values leave out spin–orbit coupling."], "values": {"mean_charges_e": {"Y": 1.74, "As": -1.99, "P": -2.1, "Te": -1.42}, "mean_basin_volumes_Å3": {"Y": 16.0, "As": 33.4, "P": 31.8, "Te": 39.4}}, "structure": {"cell": {"a": 8.26, "c": 21.057}, "sites": [["Y", "6c", 0, 0, 0.2632], ["Y", "18h", 0.1639, 0.8361, 0.5955], ["As", "3a", 0, 0, 0], ["P", "9e", 0.5, 0, 0], ["Te", "3b", 0, 0, 0.5], ["Te", "9d", 0.5, 0, 0.5]], "relaxed_in": "r²SCAN+rVV10", "starting_structure": "a calculated one from the Alexandria database"}, "ground_state": {"method": "r²SCAN+rVV10", "program": "our DFT code", "energy_above_hull_meV_per_atom": 15, "magnetic_order": "none"}, "run_times": {"this_property": ["Our DFT code, r²SCAN+rVV10 single point with Bader charges (16 atoms, 8×8×8 k-mesh): 26 s on 16 vCPUs (AMD EPYC)."]}}